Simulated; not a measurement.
{"formula": "Mn3Ge", "space_group": "I4/mmm", "property": "Raman spectrum", "method": {"name": "harmonic modes at Γ, from force constants by displacements in r²SCAN", "program": "The DFT code, with our own scripts for the modes and their symmetries", "known_error": "In our tests on 8 metals, half of 23 measured Raman lines were met within 2.1%, but three were 13 to 15% off."}, "notes": ["The lines' areas aren't calculated.", "Scattering by magnons is left out.", "The k-points can move a metal's low modes far: in our tests a denser mesh raised one by half in one metal, and made a large imaginary one real in another.", "The remaining notes are on the crystal's structure and ground state.", "r²SCAN can give a metal moments that are too large, or that the real one lacks, and can choose the wrong order.", "r²SCAN's large moments on Mn made several metals' volumes over 5% too large in our tests."], "caution": "Some of these results are doubtful; see the notes after them.", "structure": {"cell": {"a": 3.754, "c": 7.286}, "sites": [["Mn", "2a", 0, 0, 0], ["Mn", "4d", 0, 0.5, 0.25], ["Ge", "2b", 0, 0, 0.5]], "relaxed_in": "r²SCAN", "starting_structure": "a calculated one from the Open Quantum Materials Database"}, "values": {"lines_allowed_by_symmetry": 2, "strongest_line_cm-1": null, "strongest_line_percent_of_area": null, "strongest_line_efficiency_1e-9_per_cm_per_sr": null, "total_efficiency_1e-9_per_cm_per_sr": null, "lines": [{"frequency_cm-1": 203, "symmetry": "B1g", "kinetic_energy_and_motion": "Mn 100%"}, {"frequency_cm-1": 264, "symmetry": "Eg", "kinetic_energy_and_motion": "Mn 100%"}], "optical_modes_by_where_symmetry_allows_them": {"Raman": "B1g + Eg", "infrared": "2A2u + 2Eu"}}, "ground_state": {"method": "r²SCAN", "program": "dft", "energy_above_hull_meV_per_atom": 0, "magnetic_order": "ferrimagnetic"}, "notes_on_the_results": {"notes": ["In r²SCAN the crystal has no gap, so any laser would be in resonance.", "A separate calculation of its harmonic spectrum, by frozen waves, found no imaginary mode at its own wavevectors."]}, "run_times": {"this_property": ["r²SCAN finite-difference Γ-point phonons with their ground state (4 atoms, 3,888 k-points, spin-polarised): 4.3 min on 16 vCPUs (AMD EPYC)."]}}